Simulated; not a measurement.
{"reaction": "[Cu(C₃H₄N₂)(OH)] + C₃H₃N₂⁻ ⇌ [Cu(C₃H₃N₂)₂]⁻ + H₂O", "what": "Binding of C₃H₃N₂⁻, to give Cu(I) with 2 × pyrazole, at a net charge of −1", "ligand": {"name": "pyrazole", "as_a_neutral_molecule": "C₃H₄N₂", "SMILES_without_its_movable_protons,_and_with_its_donors_numbered": "c1cc[n-:1][n:2]1"}, "about": "An equilibrium in water at 25 °C and infinite dilution, of the sort that decides what wet etches, cleans and polishes dissolve and keep in solution. A complex here has one central atom, and is given in its lowest form found, with whatever number of bound waters that has. Ions and ligands are crossed to fill series, so many of these species would really precipitate, polymerise or react further, or form too slowly to be seen, and none of that is considered.", "series": ["Binding of C₃H₃N₂⁻, to give M(I) with 2 × pyrazole, at a net charge of −1", "Binding of L, with a charge of −1, to give Cu(I) with 2 × L, at a net charge of −1", "Binding of C₃H₃N₂⁻, to give Cu(I) with n × pyrazole, at a net charge of +1 − n"], "method": {"solvent": "There are two models of the water, both inside a continuum. The fuller one gives each solute 12 explicit outer waters, beyond any that are bound to its centre. The other has no outer waters. The continuum has no hydrogen bonds, and hydrates small or highly charged ions too weakly, so without outer waters a reaction that neutralises charge is often too favourable by many powers of ten.", "structures": "The learned potential OrbMol-v2, with a cheap continuum and corrections from DFT, searched the number of bound waters, the donors, the protons' places, the shape and the conformation. The lowest forms were then relaxed in B3LYP-D4 by PySCF, in C-PCM water with SMD's radii, with def2-SVP on H to F, def2-TZVP on heavier atoms (less the main groups' f functions), and diffuse functions on N, chalcogens and halogens. They were ranked by their free energy in ωB97M-V, the main method, less 8 kJ/mol for each bound water, which is our estimate of its gain from outer waters. The lowest was given outer waters, as were any close second and any likely form with one or two more bound waters, which may last only among outer ones. The lowest of those was then taken, by that method and the potential's vibrations, or by DFT's own where those were in doubt. It's used in every method. The model with no outer waters uses the form from which that cluster was begun, which needn't be its own lowest. Except under its clusters, a species is described below as it is with no outer waters.", "outer_waters": "The learned potential searched about 250 arrangements of the outer waters on that form, and B3LYP-D4 relaxed the whole of the likeliest cluster in which the solute keeps its protons and ligands. Its vibrations are from one-sided differences of DFT's forces, less the potential's estimate of their anharmonic error. A solute X has the chemical potential of X(H₂O)₁₂, less that of (H₂O)₁₂ at a twelfth of the liquid's concentration. One minimum so stands for the liquid's many arrangements. Bound waters may come off as it relaxes, which leaves more than 12 outer ones, and those further ones are subtracted at water's own chemical potential. The solute's conformation isn't searched again among the waters, so it may keep an inner hydrogen bond that they would really open. A free ligand, or an ion with only water's ligands, usually has the mean of two or three independent searches. Any CCSD(T) value with outer waters is ωB97M-V's, plus what CCSD(T) changes in the reaction without them, in which each proton is for this counted as H₃O⁺ less H₂O. There is none if a species has another form among the waters.", "free_energies": "All methods share the terms for nuclear motion: a rigid rotor with B3LYP-D4's unscaled harmonic vibrations, from differences of its forces, with Grimme's free-rotor entropy for modes under about 100 cm⁻¹. Small imaginary wavenumbers, which waters' nearly free turns often give, count as real. The terms include the spin's multiplicity and the symmetry number, which for a complex and its clusters is that of its donors on the nearest ideal polyhedron, halved if it's chiral and its ligand isn't. A linear complex has the whole molecule's, if that is larger. Other forms, conformers and orbital degeneracy aren't counted. Solutes are at 1 mol/L, and water is the pure liquid.", "energies": "Final energies are single points by PySCF, in the def2-TZVPD basis with density fitting, in SMD's continuum of water at 25 °C, with SMD18's radii for Br and I and at least 2 Å for each metal. Elements past Kr have def2's scalar-relativistic core potentials, and there is no other relativity, no spin–orbit coupling and no counterpoise correction. The second continuum is C-PCM, with 1.2 times the van der Waals radii (1.32 Å for H, and at least 2.4 Å for metals) and no surface tensions. The values in a vacuum are on the same structures. There most ions with two or more negative charges don't bind their last electrons, which only the basis holds in. CCSD(T) is a composite estimate of its basis limit in a vacuum, with ωB97M-V's solvation energy added: Hartree–Fock in quadruple zeta, MP2's correlation extrapolated from triple and quadruple zeta (both by PySCF), and Psi4's DLPNO-CCSD(T) less its local MP2 in triple zeta, with its normal cut-offs, but for a tight one on pairs and looser ones on triples. The bases are jun-cc-pV(n+d)Z for H, B to F and Al to Cl, cc-pwCVnZ for the d block, and aug-cc-pwCVnZ less its highest diffuse shell for the heavier p block, with core potentials from Cu on. The d block's outer cores and the heavier p block's d shells are correlated, and other cores are frozen. On 14 small reactions of ours, the local approximation was 0.014 eV (0.6% of their mean size) from canonical CCSD(T) on average, and at most 0.04 eV (3%), and bound every complex a little too weakly.", "water": "With outer waters, a water molecule's chemical potential is the step from (H₂O)₁₂ to (H₂O)₁₃, by the means of about 16 searches of each. Without them, it's that of one molecule in the continuum, at 55.34 mol/L.", "properties": "Charges, spins and Wiberg's bond orders are of ωB97M-V's orbitals in SMD, in intrinsic atomic orbitals that are built on the free atoms' Hartree–Fock orbitals. The frontier levels are that calculation's too, where the lowest empty one is often a diffuse state, and the dipole is about the centre of mass.", "tests": "Of 464 species that were searched again with twice the starts, 13 came out over 14 kJ/mol lower with outer waters, which is 2.5 powers of ten in a constant, and 13 as much higher. The largest fall was 25 kJ/mol. Of 925 searches of outer waters on ions that had several, 1 ended over 25 kJ/mol above their middle one, or the lower of two. Such a stray is left out, but wouldn't be noticed in a complex with a ligand, which nearly always has only one. In 189 reactions with no outer waters, ωB97M-V/def2-QZVPPD was 2.9 kJ/mol from the main method on average (4.2% of their free energies' mean size). In 189 reactions with no outer waters, ωB97M-V by Psi4 was 0.9 kJ/mol from the main method on average (1.3% of their free energies' mean size).", "runs": "The runs below include those on rival forms, whose warnings needn't apply to the forms that are used."}, "results": [{"model": "with 12 outer waters", "equation": "[Cu(C₃H₄N₂)(OH)] + C₃H₃N₂⁻ ⇌ [Cu(C₃H₃N₂)₂]⁻ + H₂O", "known_error": "Against 553 binding constants that were measured, or follow from measured constants, ωB97M-V's values with 12 outer waters were 2.5 powers of ten off on average (50% of their mean size), with a mean error of +1.8. The other methods' average misses were: PBE0-D3(BJ) 3.3, r²SCAN-D4 2.9, CCSD(T) 2.5 (on 131). Between like-charged cases that differ only in the ion or the ligand, the 2741 changes were off by 67% of their measured mean size, and 92% of the 1754 of a power of ten or more had the right sign. Within one oxidation state, the 2708 changes were off by 67% of their measured mean size, and 92% of the 1736 of a power of ten or more had the right sign. The check of ωB97M-V, whose marks were 2 powers of ten, 50% and 85%, was missed. For the 270 with a ligand that we class, like this one, as binding by one donor, the mean error was +0.3, with a standard deviation of 1.9. For the 16 with this case's charges, the mean error was −0.1, with a standard deviation of 2.0. For the 5 with this ion, the mean error was −1.1, with a standard deviation of 1.3. Too few have this ligand to give an error for those.", "scatter": "Independent searches of one solute's outer waters scatter by about 6 kJ/mol, which here is a standard deviation of about 1.5 in the value.", "log₁₀ K of binding": {"ωB97M-V": 5.5, "PBE0-D3(BJ)": 5.7, "r²SCAN-D4": 5.4, "CCSD(T)": 6.2}, "agreement": "The 4 methods agree in sign, and span 0.8, or 15% of ωB97M-V's value. They share the structures and the model of the water, whose errors aren't in that spread."}, {"model": "with no outer waters", "equation": "[Cu(C₃H₄N₂)(OH)] + C₃H₃N₂⁻ ⇌ [Cu(C₃H₃N₂)₂]⁻ + H₂O", "known_error": "Against 553 binding constants that were measured, or follow from measured constants, ωB97M-V's values with no outer waters were 9.3 powers of ten off on average (185% of their mean size), with a mean error of +9.3. The other methods' average misses were: PBE0-D3(BJ) 10.0, r²SCAN-D4 10.1, LC-ωPBE-D3(BJ) 10.4, CCSD(T) 9.1 (on 188). Between like-charged cases that differ only in the ion or the ligand, the 2741 changes were off by 121% of their measured mean size, and 93% of the 1754 of a power of ten or more had the right sign. Within one oxidation state, the 2708 changes were off by 120% of their measured mean size, and 93% of the 1736 of a power of ten or more had the right sign. The check of ωB97M-V, whose marks were 2 powers of ten, 50% and 85%, was missed. For the 270 with a ligand that we class, like this one, as binding by one donor, the mean error was +6.9, with a standard deviation of 5.1. For the 16 with this case's charges, the mean error was +8.7, with a standard deviation of 4.2. For the 5 with this ion, the mean error was +1.9, with a standard deviation of 2.8. Too few have this ligand to give an error for those.", "log₁₀ K of binding": {"ωB97M-V": 8.7, "PBE0-D3(BJ)": 9.1, "r²SCAN-D4": 8.8, "LC-ωPBE-D3(BJ)": 8.6, "CCSD(T)": 9.4}, "agreement": "The 5 methods agree in sign, and span 0.8, or 9% of ωB97M-V's value. They share the structures and the model of the water, whose errors aren't in that spread.", "in_another_continuum": {"ωB97M-V in C-PCM": 10.7}}], "free_energy's_parts_kJ_per_mol": {"ωB97M-V energy in a vacuum": -188.5, "ωB97M-V SMD solvation": 121.5, "B3LYP-D4 nuclear motion, with spin and symmetry": 17.3, "total with no outer waters": -49.7, "ωB97M-V change to the model with outer waters": 18.3, "total with 12 outer waters": -31.4}, "species": [{"species": "[Cu(C₃H₄N₂)(OH)]", "spin": "singlet", "coordination_number": 2, "shape": "linear", "opposite_each_other": ["OH and ring N of C₃H₄N₂"], "bonds_to_the_centre": [{"donor": "ring N of C₃H₄N₂", "B3LYP-D4_lengths_Å": [1.887], "ωB97M-V_bond_orders": [0.28]}, {"donor": "OH", "B3LYP-D4_lengths_Å": [1.841], "ωB97M-V_bond_orders": [0.3]}], "ωB97M-V_charges_e": {"Cu": 0.68, "C₃H₄N₂": 0.14, "OH": -0.82}, "the_ligands'_movable_protons_are_on": {"ring N": 1}, "most_positive_proton": {"on": "N", "ωB97M-V_charge_e": 0.377, "B3LYP-D4_bond_length_Å": 1.018}, "ωB97M-V_levels_eV": {"highest filled": -8.969, "lowest empty": 0.826}, "ωB97M-V_dipole_D": 11.09, "ωB97M-V_SMD_solvation_energy_kJ_per_mol": -90.6, "CCSD_T1_diagnostic": 0.0188, "B3LYP-D4_zero_point_energy_kJ_per_mol": 223.7, "symmetry_number": 1, "searched": {"relaxations by the learned potential": 528, "constitutions ranked by DFT": 24, "forms that DFT began to relax": 14}, "its_clusters_with_outer_waters": [{"hydrogen_bonds_given_to_the_outer_waters": 1, "hydrogen_bonds_taken_from_them": 2, "ωB97M-V_charge_on_them_e": -0.12, "B3LYP-D4_bonds_to_the_centre_Å": {"ring N of C₃H₄N₂": [1.883], "OH": [1.854]}, "ωB97M-V_chemical_potential_less_that_with_no_outer_waters_kJ_per_mol": -2.7}]}, {"species": "C₃H₃N₂⁻", "spin": "singlet", "ωB97M-V_most_negative_donor's_charge_e": -0.42, "ωB97M-V_levels_eV": {"highest filled": -8.296, "lowest empty": 1.529}, "ωB97M-V_dipole_D": 5.04, "ωB97M-V_SMD_solvation_energy_kJ_per_mol": -266.8, "CCSD_T1_diagnostic": 0.0121, "B3LYP-D4_zero_point_energy_kJ_per_mol": 150.2, "symmetry_number": 2, "searched": {"relaxations by the learned potential": 132, "constitutions ranked by DFT": 1, "forms that DFT began to relax": 1}, "its_clusters_with_outer_waters": [{"hydrogen_bonds_given_to_the_outer_waters": 0, "hydrogen_bonds_taken_from_them": 4, "ωB97M-V_charge_on_them_e": -0.35, "ωB97M-V_chemical_potential_less_that_with_no_outer_waters_kJ_per_mol": -16.6}, {"hydrogen_bonds_given_to_the_outer_waters": 0, "hydrogen_bonds_taken_from_them": 4, "ωB97M-V_charge_on_them_e": -0.35, "ωB97M-V_chemical_potential_less_that_with_no_outer_waters_kJ_per_mol": -19.3}, {"hydrogen_bonds_given_to_the_outer_waters": 0, "hydrogen_bonds_taken_from_them": 4, "ωB97M-V_charge_on_them_e": -0.35, "ωB97M-V_chemical_potential_less_that_with_no_outer_waters_kJ_per_mol": -20.1}]}, {"species": "[Cu(C₃H₃N₂)₂]⁻", "spin": "singlet", "coordination_number": 2, "shape": "linear", "bonds_to_the_centre": [{"donor": "ring N of C₃H₃N₂", "B3LYP-D4_lengths_Å": [1.877, 1.877], "ωB97M-V_bond_orders": [0.3, 0.3]}], "ωB97M-V_charges_e": {"Cu": 0.64, "C₃H₃N₂, on average": -0.82}, "ωB97M-V_levels_eV": {"highest filled": -8.6, "lowest empty": 1.124}, "ωB97M-V_dipole_D": 3.97, "ωB97M-V_SMD_solvation_energy_kJ_per_mol": -205.1, "CCSD_T1_diagnostic": 0.0156, "B3LYP-D4_zero_point_energy_kJ_per_mol": 313.9, "symmetry_number": 2, "searched": {"relaxations by the learned potential": 440, "constitutions ranked by DFT": 12, "forms that DFT began to relax": 13}, "B3LYP-D4_harmonic_wavenumbers_cm⁻¹": "18 40 42 129 130 222 230 231 380 634 635 696 700 759 760 850 850 893 894 925 926 951 953 1040 1041 1068 1071 1179 1180 1181 1182 1289 1289 1397 1398 1441 1442 1526 1526 3211 3211 3228 3228 3250 3251", "B3LYP-D4_atoms_Å": "Cu 0.000 0.000 0.000; C 3.118 1.068 -2.222; C 2.138 1.537 -3.120; C 0.936 1.235 -2.479; N 1.205 0.633 -1.292; N 2.552 0.528 -1.131; H 4.205 1.099 -2.320; H 2.280 2.019 -4.085; H -0.093 1.411 -2.795; C -2.549 -2.027 2.278; C -2.557 -0.858 3.065; C -1.684 -0.004 2.391; N -1.204 -0.637 1.291; N -1.737 -1.888 1.218; H -3.093 -2.960 2.435; H -3.112 -0.664 3.981; H -1.376 1.015 2.628", "its_clusters_with_outer_waters": [{"hydrogen_bonds_given_to_the_outer_waters": 0, "hydrogen_bonds_taken_from_them": 6, "ωB97M-V_charge_on_them_e": -0.34, "B3LYP-D4_bonds_to_the_centre_Å": {"ring N of C₃H₃N₂": [1.88, 1.883]}, "ωB97M-V_chemical_potential_less_that_with_no_outer_waters_kJ_per_mol": -12.1}], "the_first_cluster's_B3LYP-D4_atoms_Å": "Cu 0.000 0.000 0.000; C 3.480 0.919 -1.675; C 2.765 1.938 -2.323; C 1.450 1.756 -1.888; N 1.401 0.697 -1.047; N 2.656 0.180 -0.912; H 4.544 0.687 -1.719; H 3.144 2.696 -3.006; H 0.546 2.314 -2.131; C -3.099 -1.920 1.605; C -2.850 -1.097 2.715; C -1.726 -0.358 2.337; N -1.344 -0.731 1.093; N -2.192 -1.696 0.638; H -3.881 -2.666 1.460; H -3.401 -1.044 3.651; H -1.175 0.408 2.880; O 2.529 -2.535 -0.333; H 2.605 -1.573 -0.584; H 1.954 -2.953 -1.017; O -1.418 -4.092 -0.649; H -2.108 -4.161 -1.346; H -1.630 -3.232 -0.201; O 5.538 -1.152 2.139; H 4.657 -0.704 2.088; H 6.184 -0.459 1.936; O 1.342 -2.283 2.107; H 0.459 -1.913 1.935; H 1.707 -2.474 1.205; O -3.357 -3.830 -2.674; H -3.140 -2.865 -2.589; H -3.032 -4.085 -3.551; O -2.628 -1.253 -2.134; H -1.717 -1.189 -2.505; H -2.493 -1.419 -1.167; O 1.459 2.223 2.315; H 2.017 1.420 2.194; H 1.030 2.342 1.454; O 5.200 -3.018 0.085; H 4.227 -2.947 -0.063; H 5.380 -2.373 0.807; O 0.756 -3.594 -2.130; H -0.041 -3.840 -1.580; H 0.971 -4.374 -2.664; O 3.031 -0.048 1.885; H 2.979 0.003 0.896; H 2.432 -0.799 2.105; O -0.028 -1.180 -3.197; H 0.294 -2.059 -2.886; H 0.451 -0.539 -2.644; O 5.985 -1.938 -2.323; H 5.719 -2.311 -1.445; H 5.229 -1.394 -2.592"}], "run_times": ["a search by a learned potential (OrbMol-v2, with a cheap continuum), with single points by B3LYP-D4 in C-PCM water in PySCF, 3 runs (3 to 15 atoms): 18 to 194 s each on 8 vCPUs (AMD EPYC).", "relaxation of the likeliest forms by B3LYP-D4 in C-PCM water, in PySCF, 4 runs (15 to 23 atoms): 252 to 702 s each on 8 vCPUs (AMD EPYC).", "a search by a learned potential (OrbMol-v2, with a cheap continuum), with single points and forces by B3LYP-D4 in C-PCM water in PySCF, 2 runs (15 to 18 atoms): 220 to 224 s each on 8 vCPUs (AMD EPYC, Intel Xeon).", "relaxation of the likeliest forms by B3LYP-D4 in C-PCM water, in PySCF, 3 runs (3 to 12 atoms): 17 to 90 s each on 4 vCPUs (AMD EPYC).", "vibrations by B3LYP-D4 in C-PCM water, in PySCF, 3 runs (3 to 12 atoms): 5 to 240 s each on 4 vCPUs (AMD EPYC, Intel Xeon).", "def2-TZVPD single points in PySCF, in four functionals in SMD water, and in ωB97M-V also in C-PCM and a vacuum, 8 runs (3 to 20 atoms): 11 to 902 s each on 4 vCPUs (AMD EPYC, Intel Xeon).", "a search for forms with more bound waters by a learned potential (OrbMol-v2, with a cheap continuum), with single points by B3LYP-D4 in C-PCM water in PySCF, 2 runs (18 to 23 atoms): 101 to 122 s each on 8 vCPUs (AMD EPYC, Intel Xeon).", "a search of outer waters by a learned potential (OrbMol-v2, with a cheap continuum), 6 runs (44 to 59 atoms): 581 to 1,957 s each on 32 vCPUs (AMD EPYC, Intel Xeon).", "relaxation with outer waters by B3LYP-D4 in C-PCM water, in PySCF, 6 runs (44 to 59 atoms): 412 to 1,301 s each on 16 vCPUs (AMD EPYC, Intel Xeon).", "vibrations with outer waters by B3LYP-D4 in C-PCM water, in PySCF, 7 runs (44 to 53 atoms): 1,230 to 2,327 s each on 32 vCPUs (AMD EPYC).", "def2-TZVPD single points in PySCF, in three functionals in SMD water, 4 runs (44 to 48 atoms): 518 to 926 s each on 16 vCPUs (AMD EPYC).", "a search by a learned potential (OrbMol-v2, with a cheap continuum), with single points and forces by B3LYP-D4 in C-PCM water in PySCF, 2 runs (23 atoms): 312 to 386 s each on 16 vCPUs (AMD EPYC, Intel Xeon).", "vibrations by B3LYP-D4 in C-PCM water, in PySCF (17 atoms): 303 s on 16 vCPUs (Intel Xeon).", "def2-TZVPD single points in PySCF, in three functionals in SMD water, 2 runs (53 to 59 atoms): 852 to 1,008 s each on 32 vCPUs (AMD EPYC, Intel Xeon)."]}